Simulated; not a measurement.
{"formula": "Li7NbO6", "space_group": "R3", "property": "point defect", "of": {"defect": "O vacancy", "site": ["O", "9b", 0.0486, 0.6771, 0.095]}, "method": {"name": "r²SCAN supercell at one k-point, searched from several starting structures in PBEsol, corrected for its size, and set against HSE06's band edges", "program": "VASP 6.6.1, with our DFT code for the band edges and the permittivity, our DFT code for the search for higher spins, and pydefect 0.10.1 for the correction", "known_error": "Seven anion vacancies' levels were 0.6 eV from measured ones on average; formation energies were 0.5 eV off for Schottky and Frenkel pairs, nearly all in halides, and a like calculation of neutral oxygen vacancies was 0.8 eV off."}, "notes": ["Charges from +2 to −2 were calculated, in a supercell of 84 atoms whose images lie 9.7 Å apart. There, at one mean-value k-point, away from Γ, VASP relaxed twelve defect structures with PBEsol, and then, with r²SCAN, the best at each charge that the defect held. A relaxation stops, often at its first step in the second functional, once it is predicted to gain under 4 meV more in the first or 8 meV in the second, and that gain is counted. One that runs out of steps may have up to 50 meV left. The size correction (after Kumagai and Oba) uses a static permittivity of 12.5 to 15.8 by axis.", "The remaining notes are on the crystal's structure and ground state.", "In a wide-gap oxide of Ti, V, Nb, Ta, Mo or W, the gap in r²SCAN is typically 0 to 15% below the measured edge of absorption, by our tests."], "caution": "Some of these results are doubtful; see the notes after them.", "values": {"host_band_gap_eV": 5.36, "stable_charges": null, "transition_levels": [{"charges": "+2/+1", "above_valence_band_eV": 3.24, "below_conduction_band_eV": 2.12}, {"charges": "+1/0", "above_valence_band_eV": 4.1, "below_conduction_band_eV": 1.26}, {"charges": "0/-1", "above_valence_band_eV": 4.71, "below_conduction_band_eV": 0.65}], "formation_energy_with_fermi_level_at_valence_band_top_eV": {"+2": null, "+1": null, "0": null, "-1": 6.8}, "formation_energy_with_fermi_level_in_mid_gap_eV": null, "growth_for_these_energies": {"favours_the_defect": "most", "chemical_potentials_from_elements_at_0_K_eV": {"O": -4.77}, "in_equilibrium_with": ["the phases into which the crystal would decompose, in its place", "solid Li₂O from the Materials Project", "solid Li₈Nb₂O₉ from the Materials Project", "solid LiNbO₂ from the Materials Project"]}, "opposite_growth": {"chemical_potentials_from_elements_at_0_K_eV": {"O": -1.1}, "in_equilibrium_with": ["the phases into which the crystal would decompose, in its place", "O₂ gas at 1000 K and 1 bar"], "adds_to_formation_energy_eV": 3.67}, "unpaired_electrons": {"+2": null, "+1": null, "0": null, "-1": 1}}, "structure": {"cell": {"a": 5.516, "c": 14.576}, "sites": [["Li", "3a", 0, 0, 0], ["Li", "9b", 0.0065, 0.3886, 0.4619], ["Li", "9b", 0.0151, 0.7278, 0.5645], ["Nb", "3a", 0, 0, 0.3477], ["O", "9b", 0.0486, 0.6771, 0.095], ["O", "9b", 0.0549, 0.3531, 0.932]], "relaxed_in": "r²SCAN", "starting_structure": "a calculated one from the Materials Project"}, "ground_state": {"method": "r²SCAN", "program": "our DFT code", "energy_above_hull_meV_per_atom": 39, "magnetic_order": "none"}, "notes_on_the_results": {"notes": ["The perfect crystal gains by a distortion that a defect or a carrier set off in another calculation, so it is probably unstable at 0 K, and these numbers are for the undistorted form.", "Aligned by the mean electrostatic potential, HSE06's valence-band top lies 0.77 eV below r²SCAN's, and its conduction-band bottom 0.41 eV above r²SCAN's, whose gap is 4.19 eV with the supercell's settings. Unless it is said below, a deep level stays put while those edges move, so its depth changes by that edge's shift.", "At a charge of +2, its 4 nearest Li (at first 1.86 to 2.00 Å away) move by 0.2 to 0.9 Å outwards, and its nearest Nb (at first 1.98 Å away) moves about 0.3 Å outwards. At a charge of +1, with one unpaired electron and 41% of the atoms' spin on one Nb, its 4 nearest Li (at first 1.86 to 2.00 Å away) move by up to 0.8 Å outwards, and its nearest Nb (at first 1.98 Å away) moves about 0.15 Å outwards. At a charge of 0, its 4 nearest Li (at first 1.86 to 2.00 Å away) move about 0.05 Å outwards, and its nearest Nb (at first 1.98 Å away) moves about 0.05 Å outwards. At a charge of −1, with one unpaired electron and 79% of the atoms' spin on one Nb, its 4 nearest Li (at first 1.86 to 2.00 Å away) move about 0.05 Å outwards, and its nearest Nb (at first 1.98 Å away) moves about 0.05 Å inwards.", "These energies put the crystal 39 meV per atom above its competing phases of other formulas, so it is taken as level with them, which narrows the chemical potentials' range or fixes them.", "Where a closed shell's last filled and first empty orbitals lay close in energy and were at least partly localised, our DFT code relaxed it in r²SCAN both without spin and as a triplet. For the charge of 0, where they lay 0.98 eV apart, the triplet lies 0.14 eV higher than the closed shell. So the spin at 0 is unsure in r²SCAN. For the charge of −2, where they lay 0.07 eV apart, the triplet puts an electron into the conduction band, and so isn't counted as a state of the defect; its total energy is 0.42 eV lower than the closed shell's. With the true, wider gap the defect might hold such a triplet, so the spin at −2 is unsure in r²SCAN. No state with opposed spins and no net moment was sought.", "For the charge of −2 the higher spin is passed over only for how its spread carriers are counted. With the true, wider gap the defect might hold them otherwise than in r²SCAN, and that spin might then be the lower. So the energy at a charge of −2 turns on that, and isn't settled. That leaves the list of stable charges unsettled.", "It didn't settle on every site, so a lower one may have been missed.", "This method gives each carrier all of its band edge's move from r²SCAN to HSE06, or none of it, though a carrier may really take a part. Carriers in a wide orbital are given all of it, which raises the calculated state by 0.8 eV at a charge of −2, and may be too much. So the energy at a charge of −2 turns on that, and isn't settled.", "These numbers aren't settled, and are only for information. With the Fermi level at the valence-band top, the formation energy came out at 13.03 eV at a charge of −2.", "O₂ is taken as no richer than at 1000 K and 1 bar, and all else is at 0 K. With the Fermi level near enough to the valence-band top its energy is below zero, so it would form until it had pushed the Fermi level back.", "By this method, the last electron at a charge of −1 is bound hardly more deeply, if at all, than one that traps itself in the perfect crystal, which gains 0.83 eV with its self-interaction avoided. So it may belong or pass to the host, and that charge may not be stable. In such a compound of Nb, HSE06's gap may be too wide as well as too narrow, and the levels' depths err with it. The edges' error also passes into the formation energies of charged states, and of those with a shallow or localised carrier.", "At some charges this defect may have a lower structure than the one that is described here, on this site or another. So the values that this is likeliest to change aren't given, and the others are for the structures that were found."]}, "run_times": {"this_property": ["Our DFT code, r²SCAN single point (14 atoms, 4×4×4 k-mesh): 5 s on 4 vCPUs (Intel Xeon Platinum 8124M).", "Our DFT code, HSE06 single point with band energies (14 atoms, 50 k-points, bands at 4 k-points): 50 s on 16 vCPUs (Intel Xeon).", "Our DFT code, r²SCAN single point with band energies (14 atoms, 196 k-points, bands at 4 k-points): 6 s on 4 vCPUs (AMD EPYC 9R45).", "Our DFT code, r²SCAN DFPT Γ-point phonons, permittivity and Born charges with their ground state (14 atoms, 4×4×4 k-mesh, further k-points of its own for the field's response): 20 s on 16 vCPUs (AMD EPYC).", "pydefect, finite-size charge corrections, 16 runs: 2 to 4 s each on 4 vCPUs, summing to 36 s.", "Our DFT code, r²SCAN relaxation of a supercell's atoms, to compare its spins, 4 runs (83 atoms, 1 k-point): from 70 s (2 steps) to 6.9 min (spin-polarised, 4 steps) on 4 vCPUs (Intel Xeon), summing to 16 min.", "Its runs, timed or not, include those on the perfect crystal, and any on an element, but not those behind its hull of competing phases."]}}